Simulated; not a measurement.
{"formula": "Ga4AsP3", "space_group": "P-43m", "property": "point defect", "of": {"defect": "Mn on Ga's site"}, "method": {"name": "r²SCAN supercell at one k-point, searched from several starting structures in PBEsol, corrected for its size, and set against HSE06's band edges", "program": "VASP 6.6.1, with our DFT code for the band edges and the permittivity, and pydefect 0.10.1 for the correction", "known_error": "Twenty-nine levels of Ti to Cu, nearly all in tetrahedral semiconductors, were 0.2 eV from measured ones on average, but both in gaps of over 3.5 eV were 0.8 too high; formation energies were 0.5 eV off for Schottky and Frenkel pairs, nearly all in halides, and a like calculation of neutral oxygen vacancies was 0.8 eV off."}, "notes": ["Where Mn has a partly filled d or f shell, its levels are less sure, since r²SCAN misplaces such a shell.", "The remaining notes are on the crystal's structure and ground state.", "The gap in r²SCAN is typically 20 to 30% too narrow, by our tests."], "caution": "Some of these results are doubtful; see the notes after them.", "values": {"host_band_gap_eV": 1.94, "stable_charges": [0, -1], "transition_levels": [{"charges": "0/-1", "above_valence_band_eV": 0.37, "below_conduction_band_eV": 1.57}], "formation_energy_with_fermi_level_at_valence_band_top_eV": {"+2": 1.89, "+1": 1.35, "0": 1.27, "-1": 1.65, "-2": 4.2}, "formation_energy_with_fermi_level_in_mid_gap_eV": 0.67, "growth_for_these_energies": {"favours_the_defect": "most", "chemical_potentials_from_elements_at_0_K_eV": {"Mn": -0.54, "Ga": -0.48}, "in_equilibrium_with": ["the phases into which the crystal would decompose, in its place", "solid GaAs from the Materials Project", "solid MnP from the Materials Project"]}, "unpaired_electrons": {"0": 4, "-1": 5}, "capture_of_a_carrier": {"charge_before": 0, "captures": "electron", "zero_phonon_line_eV": 1.57, "relaxation_energy_eV": 0.17, "mean_phonon_energy_meV": 30, "huang_rhys_factor": null, "classical_barrier_to_nonradiative_capture_eV": null, "emission_peak_if_radiative_eV": 1.39, "emission_width_at_300_K_eV": 0.23}}, "structure": {"cell": {"a": 5.505}, "sites": [["Ga", "4e", 0.2542, 0.2542, 0.2542], ["As", "1a", 0, 0, 0], ["P", "3c", 0, 0.5, 0.5]], "relaxed_in": "r²SCAN", "starting_structure": "an ordered model of a disordered alloy, made by putting other elements into a structure from the Materials Project or the Crystallography Open Database and relaxing it with the learned potential PET-OMat"}, "ground_state": {"method": "r²SCAN", "program": "our DFT code", "energy_above_hull_meV_per_atom": 6, "magnetic_order": "none"}, "notes_on_the_results": {"notes": ["Charges from +4 to −4 were calculated, in a supercell of 48 atoms whose images lie 9.5 Å apart. There, at one mean-value k-point, away from Γ, VASP relaxed 47 defect structures with PBEsol, and then, with r²SCAN, the best at each charge that the defect held. A relaxation stops, often at its first step in the second functional, once it is predicted to gain under 4 meV more in the first or 8 meV in the second, and that gain is counted. One that runs out of steps may have up to 50 meV left. The size correction (after Kumagai and Oba) uses a static permittivity of 11.8.", "Aligned by the mean electrostatic potential, HSE06's valence-band top lies 0.23 eV below r²SCAN's, and its conduction-band bottom 0.14 eV above r²SCAN's, whose gap is 1.58 eV with the supercell's settings. Unless it is said below, a deep level stays put while those edges move, so its depth changes by that edge's shift.", "No positive state was found to be stable in the gap (though the crossing (+1/0) lies only 0.08 eV inside the valence band).", "At a charge of 0, with four unpaired electrons and 90% of the atoms' spin on one Mn, it has 3 P at 2.37 Å and 1 As at 2.46 Å, where Ga had 3 P at 2.37 Å and 1 As at 2.42 Å. At a charge of −1, with five unpaired electrons and 94% of the atoms' spin on one Mn, it has 3 P at 2.40 Å and 1 As at 2.49 Å, where Ga had 3 P at 2.37 Å and 1 As at 2.42 Å.", "These energies put the crystal 6 meV per atom above its competing phases of other formulas, which is within the functional's error, so it is taken as level with them, which narrows the chemical potentials' range or fixes them.", "At a charge of 0 the defect can capture an electron from the conduction-band bottom, which frees 1.57 eV. The atoms then move, by 1.7 amu^½ Å in mass-weighted distance, and give 0.17 eV to phonons, so the emission peaks at 1.39 eV. Of that relaxation, 0.04 eV is the correction for the cell's size, mostly for the ions' polarisation beyond it. The motion and its forces are only those within the cell. By the forces that set off that motion, the phonons' mean energy is 30 meV. That makes the band 0.17 eV wide at half its height in the cold, and 0.23 eV at 300 K. The classical barrier to capture and the Huang–Rhys factor are too sensitive to the small forces that were left on the initial structure to be given. Any error in HSE06's gap passes into these energies. Stiff modes rule the phonons' mean energy, so a Huang–Rhys factor made from it would be a lower bound. This isn't the light of a transition within Mn's own d or f shells, which wasn't calculated. In our tests in GaN, this method's emission peaks were 0.15 to 0.9 eV too low.", "These numbers aren't settled, and are only for information. With the Fermi level at the valence-band top, the formation energy came out at 5.10 eV at a charge of +4.", "Elemental Mn is taken as antiferromagnetic, body-centred cubic δ-Mn. That came out below α-Mn, the real form at room temperature, in the collinear magnetic orders that we calculated. With the Fermi level less than 0.30 eV below the conduction-band bottom its energy is below zero, so it would form until it had pushed the Fermi level back.", "At a charge of −2, where it isn't stable, the last carriers may be the band's own, which only so small a cell holds near the defect. Only the nearest neighbours are listed, so longer bonds may be left out."]}, "run_times": {"this_property": ["Our DFT code, r²SCAN single point (8 atoms, 54 k-points): 8 s on 4 vCPUs (AMD EPYC).", "Our DFT code, HSE06 single point with band energies (8 atoms, 54 k-points, bands at 1 k-point): 14 s on 16 vCPUs (AMD EPYC).", "Our DFT code, r²SCAN single point with band energies (8 atoms, 108 k-points, bands at 4 k-points): 9 s on 4 vCPUs (AMD EPYC).", "Our DFT code, r²SCAN DFPT Γ-point phonons, permittivity and Born charges with their ground state (8 atoms, 5×5×5 k-mesh, 7×7×7 k-mesh for the density and further k-points of its own for the field's response): 32 s on 16 vCPUs (AMD EPYC).", "pydefect, finite-size charge corrections, 49 runs: 2 to 3 s each on 4 vCPUs, summing to 1.7 min.", "Its runs, timed or not, include those on the perfect crystal, and any on an element, but not those behind its hull of competing phases."]}}